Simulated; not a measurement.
{"formula": "Y2Co(SO4)2(TeO3)2", "space_group": "P-1", "property": "surface energy and band edges", "of": {"face": "(0 0 1)", "termination": "Y, with O at 0.47 Å beneath it as cut"}, "method": {"name": "r²SCAN+U (U = 2.3 eV on Co) on a slab, with HSE06 for the band edges that are marked so", "program": "dft", "known_error": "Magnets with a gap are untested, and on ten faces of other crystals ionisation energies were on average 0.8 eV too low in r²SCAN and 0.4 eV off in HSE06, and up to 1.7 and 1.1 too low. No slab in those tests had a U."}, "notes": ["The slab was started in the crystal's magnetic order, and no other was tried at the face.", "The band edges are the crystal's own, and leave out the face's states in the gap.", "The moments are sizes, for each element's outermost atoms, however deep those lie. Each is within a sphere whose radius is about 0.4 of its atom's shortest bond, so a change in that bond at the face changes the value by that alone.", "The cut breaks 19.5 Y–O (2.31 to 2.54 Å) bonds per nm², for the two new faces together.", "The slab is bare and stoichiometric. A learned potential (PET-OMat) chose its cut and starting positions, from which r²SCAN+U relaxed it, with its middle held. A reconstruction may have been missed.", "The values leave out spin–orbit coupling.", "The remaining notes are on the crystal's structure and ground state.", "In our tests on oxides, the gap in r²SCAN with a U missed measured ones by 0.5 eV on average, and was about as often too wide as too narrow.", "r²SCAN+U can choose the wrong magnetic order, or give one to a crystal that really has none."], "caution": "Some of these results are doubtful; see the notes after them.", "structure": {"cell": {"a": 5.264, "b": 7.811, "c": 8.091, "alpha": 64.54, "beta": 72.82, "gamma": 85.86}, "sites": [["Y", "2i", 0.0813, 0.2517, 0.5181], ["Co", "1a", 0, 0, 0], ["Te", "2i", 0.5156, 0.2731, 0.8386], ["S", "2i", 0.2332, 0.7548, 0.7488], ["O", "2i", 0.0929, 0.5943, 0.7552], ["O", "2i", 0.1301, 0.7748, 0.929], ["O", "2i", 0.1796, 0.9254, 0.5859], ["O", "2i", 0.2498, 0.5612, 0.3963], ["O", "2i", 0.2526, 0.9228, 0.169], ["O", "2i", 0.276, 0.1942, 0.7491], ["O", "2i", 0.4789, 0.2711, 0.2865]], "relaxed_in": "r²SCAN+U (U = 2.3 eV on Co)", "starting_structure": "a calculated one from the Materials Cloud three-dimensional crystals database, as copied in the data set Massive Atomic Diversity", "slab": {"atoms": 63, "thickness_A": 21.0, "surface_cell": {"a": 5.26, "b": 7.81, "gamma": 85.9}}}, "values": {"surface_energy_J_per_m2": 0.81, "ionisation_energy_eV": 7.0, "electron_affinity_eV": 3.33, "ionisation_energy_hse06_eV": 7.54, "electron_affinity_hse06_eV": 2.81, "gap_at_face_eV": 3.31, "empty_surface_states_below_conduction_bottom_eV": 0.35, "tensile_surface_stress_averaged_over_directions_N_per_m": 0.8, "outer_atoms_move_out_from_slab_middle_A": {"Y": -0.5}, "moment_within_spheres_of_topmost_atoms_μB": {"Co": 2.53}, "their_moment_within_spheres_in_the_crystal_μB": {"Co": 2.61}}, "ground_state": {"method": "r²SCAN+U", "program": "dft", "energy_above_hull_meV_per_atom": 0, "magnetic_order": "ferromagnetic", "kind_of_order_is_decided_in_this_method": false}, "notes_on_the_results": {"notes": ["Relaxing moves O atoms by up to 2.4 Å, so the values are of a face that has rearranged, and may no longer end as it was cut.", "In HSE06 the crystal and the slab may have their open shells in different states, so its band edges are less sure.", "In the slab's middle, the orbitals that have a U started from the crystal's own filling. Near its faces they went on from a thinner slab's, which had started from that too. The free atoms were slightly shaken. Some or all of the outer Co ions ended in another filling than the crystal's. The outer ions' other fillings weren't searched, and one may lie lower.", "Another cut of this face gives 0.64 J/m².", "The remaining notes are on the crystal's structure and ground state.", "The magnetic order is undecided, since the lowest states are too close to rank with confidence."]}, "run_times": {"this_property": ["The learned potential PET-OMat, first guess at the structure, which DFT may not use (21 atoms): 9 s on 4 vCPUs (Intel Xeon).", "The learned potential PET-OMat, screening and relaxations of candidate slabs, 3 runs (at most 96 atoms): from 2.0 min (1 face) to 12 min (14 faces) on 16 vCPUs, summing to 21 min.", "r²SCAN+U relaxation in a fixed cell, 11 runs (spin-polarised): from 37 s (21 atoms, 48 k-points, 6 steps) to 8.5 min (126 atoms, 6 k-points, cell with vacuum, 8 steps) on 16 vCPUs, summing to 39 min.", "r²SCAN+U single point, 14 runs (spin-polarised): from 14 s (21 atoms, 48 k-points) to 3.1 min (126 atoms, 6 k-points, cell with vacuum) on 16 vCPUs (AMD EPYC), summing to 13 min.", "r²SCAN+U single point with band energies, 5 runs (spin-polarised): from 9 s (21 atoms, 24 k-points, bands at 1 k-point) to 7.7 min (126 atoms, 6 k-points, bands at 17 k-points, cell with vacuum) on 16 vCPUs (AMD EPYC), summing to 14 min.", "HSE06 single point with band energies (21 atoms, 24 k-points, bands at 5 k-points, spin-polarised): 1.7 min on 16 vCPUs (AMD EPYC).", "HSE06 single point, 2 runs (42 atoms, 6 k-points, spin-polarised, cell with vacuum): 62 min to 1.9 h each on 16 vCPUs (AMD EPYC).", "HSE06 single point, unfinished (84 atoms, 4 k-points, spin-polarised, cell with vacuum): 5.0 h on 32 vCPUs (AMD EPYC).", "Together these used 231 vCPU-hours.", "These runs were for 4 cuts of its faces together."]}}